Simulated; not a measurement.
{"fragment": "CHC(C)CHCHC", "formula": "C6H3", "face": "Ni₂Al₃(10-11)", "about": "Part of a network of reactions for the thermal atomic layer deposition of Ni2Al3 on itself. The slab was cut from the crystal at rev-vdW-DF2's lattice (a = 4.023, c = 4.895 Å), and is 8.5 Å thick, with its lowest 56% of atoms held and Al outermost. In rev-vdW-DF2 it had the lowest surface energy of 27 endings of 9 low-index faces that aren't polar, each in its smallest cell, at chemical potentials midway between those of the film's equilibria with its two neighbouring solids. In rev-vdW-DF2's tests of this slab with Cl, CO and an adatom, a finer k-mesh than the energies' moved an energy of adsorption by up to 0.01 eV (0.9%), a wider cell (where the site was the same) by 0.01 eV (0.9%), and more held layers by 0.04 eV (2.9%), where the percentages are of those energies' mean size.", "method": "Plane-wave PAW DFT. rev-vdW-DF2 made the structures and vibrations, from starts that learned potentials proposed, and r²SCAN+rVV10, optB88-vdW and RPBE are single points on those structures. optB88-vdW is close kin to rev-vdW-DF2, so their agreement shows little, and RPBE has no dispersion, so it binds large fragments too weakly. A star marks what is adsorbed. Each fragment is alone in its cell on a clean face, where a film that grows is crowded and rough. Energies are electronic, with no zero-point energy unless they say so. The slab is Al60Ni30, with its lowest 50 atoms held, in a cell of 1.21 nm² by 25 Å, with a dipole correction. Its k-mesh is 2×2 shifted for structures and 3×3 for energies, which are extrapolated from a Gaussian smearing of 0.2 eV. Each energy had a search for lower electronic states. rev-vdW-DF2's also tested for a magnet, and the other methods have spin only where it found one. Free molecules and solids were relaxed in rev-vdW-DF2 too, in cells and meshes of their own, and each method has one cutoff for them and the slab. Atoms count as bonded within 1.22 times the sum of their covalent radii plus 0.1 Å, and hollows of different stacking aren't told apart. Wavenumbers are with the slab held still, so by the reduced mass the stretch of a bond to one of its atoms is too low, by up to about half where that atom is much the lighter.", "search": "The learned potential PET-MAD relaxed 112 starts, which were made by docking it at random sites. It then tried 96 changes to the lowest. Another learned potential relaxed 144 more starts. DFT relaxed 4 of the proposed structures.", "known_errors": ["Against 9 binding energies of H, O and small molecules on Ru, Rh and Ir, derived from measurements, the mean absolute error was 0.33 eV (29% of the mean size) in rev-vdW-DF2, 0.49 (43%) in r²SCAN+rVV10, 0.33 (29%) in optB88-vdW and 0.29 (25%) in RPBE. In rev-vdW-DF2, all of them were too strong. RPBE's error is mostly that of NH₃ and two alkanes, which it binds too weakly or not at all. In rev-vdW-DF2, 7 differences between them of over 0.2 eV (0.61 on average) were 25% off, and 100% had the right sign. So rev-vdW-DF2 missed our pass mark (0.2 eV and 25%, with differences under 50% off and 85% right in sign). Trends between faces are barely tested. No measured case had a halogen, a precursor or a large ligand, or was on Mo or a compound.", "A random 75 early fragments were searched again, about three times as hard and from another seed. In rev-vdW-DF2 that found a state over 0.1 eV lower (3% of a mean formation energy) in 6 of them, by at most 0.8 eV. The larger ones among them had had about 50 to 65 starts on PET-MAD, where later ones have 112."], "first_starts_that_became_something_else_on_PET-MAD": {"cyclo[C(CHCHC)CCH]*": 20, "cyclo[C(CH)CCCHCH]*": 4, "cyclo[CCH(C(C)(CH))CH]*": 2, "CHCCCHCHC*": 2, "others": 10}, "formation_energy_eV": {"reaction": "6 CH4(g) → CHC(C)CHCHC* + 10.5 H2(g)", "rev-vdW-DF2": 7.14, "r²SCAN+rVV10": 7.9, "optB88-vdW": 6.93, "RPBE": 8.72, "range": "1.79 eV, 23% of their mean size (0.97 eV without RPBE)", "signs": "agree"}, "in_rev-vdW-DF2": {"bonded": "C to 4 Al (×2); C to 1 Al (×2)", "bonds_to_the_slab_Å": {"C1–Al(s)": [2.07, 2.08, 2.15, 2.2], "C6–Al(s)": [2.49], "C7–Al(s)": [1.98, 2.06, 2.1, 2.36], "C8–Al(s)": [1.96]}, "own_bonds_Å": {"C1–C2": 1.5, "C2–H3": 1.1, "C2–C4": 1.36, "C4–H5": 1.1, "C4–C6": 1.5, "C6–C7": 1.5, "C6–C8": 1.38, "C8–H9": 1.1}, "bader_charge_e": -5.09, "bader_charges_e": {"C1": -2.13, "C2": -0.05, "H3": 0.01, "C4": -0.07, "H5": 0.03, "C6": -0.07, "C7": -2.08, "C8": -0.73, "H9": 0.01}, "work_function_eV": {"clean": 3.87, "with_it": 4.04}, "largest_move_of_a_slab_atom_Å": 0.5, "poses_and_their_eV_above_it_on_the_structures_mesh": [["C to 4 Al (×2); C to 1 Al (×2)", 0.0], ["C to 4 Al; C to 1 Al (×2); C to 3 Al and 1 Ni", 0.21], ["C to 4 Al; C to 1 Al; C to 2 Al (×2)", 0.41], ["C to 4 Al; C to 2 Al; C to 4 Al and 1 Ni; C to 3 Al", 0.79]], "structure_Å": "C1 0.00 0.00 0.93; C2 -0.52 0.06 2.34; H3 -0.10 -0.66 3.06; C4 -1.51 0.87 2.82; H5 -1.78 0.77 3.88; C6 -2.16 1.98 2.05; C7 -3.10 1.69 0.92; C8 -1.71 3.28 2.15; H9 -0.97 3.55 2.91; Al(s) -1.55 0.95 -0.21; Al(s) 1.76 -1.03 0.10; Al(s) 1.05 1.54 0.02; Al(s) -0.80 -1.63 -0.05; Al(s) -2.11 3.73 0.28; Al(s) -4.64 2.82 0.03; Al(s) -4.10 0.20 0.10"}, "run_times": ["a search for a fragment's poses with the learned potential PET-MAD (99 atoms): 644 s on 16 vCPUs (Intel Xeon).", "relaxations with a learned potential, and not DFT (99 atoms): 13 s on one shared H100.", "rev-vdW-DF2 relaxation of a slab, 5 runs (90 to 99 atoms): 31 to 161 s each on 16 vCPUs (AMD EPYC, Intel Xeon).", "rev-vdW-DF2 single point on a slab, with a search for lower electronic states, 3 runs (90 to 99 atoms): 43 to 650 s each on 16 vCPUs (AMD EPYC, Intel Xeon).", "r²SCAN+rVV10 single point on a slab, with a search for lower electronic states, 2 runs (90 to 99 atoms): 135 to 166 s each on 16 vCPUs (AMD EPYC).", "optB88-vdW single point on a slab, with a search for lower electronic states, 2 runs (90 to 99 atoms): 32 to 80 s each on 16 vCPUs (AMD EPYC, Intel Xeon).", "RPBE single point on a slab, with a search for lower electronic states, 2 runs (90 to 99 atoms): 42 s each on 16 vCPUs (AMD EPYC).", "rev-vdW-DF2 force constants of an adsorbate by finite differences in the DFT code, 2 runs (99 atoms): 353 to 796 s each on 16 vCPUs (AMD EPYC, Intel Xeon)."]}